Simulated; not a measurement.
{"formula": "Y2VGa6", "space_group": "P-3m1", "property": "orbital make-up of the electronic states", "method": {"name": "r²SCAN, with Löwdin's projections of the states", "program": "our DFT code", "known_error": "In our tests on 61 crystals, our DFT code and VASP agreed within 0.05 eV on a centre and 1 point on a share nine times in ten, but another choice of orbitals often changes a share by 10 to 60% of itself, and typically moves a centre by 0.1 eV, or by 0.3 for an early metal's d and 0.7 for a metal's p."}, "notes": ["Our DFT code projects the states on free atoms' orbitals, made orthogonal by Löwdin's method, and our own script averages over energy, so counts and shares are approximate.", "A shell's centre is the mean energy of the middle 80% of its filled states, over all its element's atoms, and its marks are the means around their 10% and 90% points. Its count includes its share of the bonds, so a formally empty shell has one too.", "Energies are from the Fermi level, and states are counted down to −17 eV. A shell may have gaps between its marks, so its centre is a mean and needn't be a level. Weight in a distant band can pull a mark far out, and the centre too.", "Densities of states are of both spins, and are converged to about 5%, except beside narrow peaks and in dips. Those at the Fermi level are averaged over about 0.1 eV, so beside a steep edge they take in its tail.", "The rest of the states lies in shells that aren't named, such as most elements' outer s, or in no orbital, as between the atoms. Most metals' empty p shells aren't projected on, so their neighbours' counts and shares take in part of that weight.", "The d shell of Y is wide enough to take in part of the neighbours' states, so its weight in the filled states and at the Fermi level can be too high.", "The remaining notes are on the crystal's structure and ground state.", "r²SCAN can give a metal moments that are too large, or that the real one lacks, and can choose the wrong order."], "caution": "The crystal's structure or ground state is in some doubt; see the notes after the results.", "values": {"filled_shells": {"Y 4d": {"electrons_per_atom": 2.2, "centre_eV": -2.57, "lower_mark_eV": -6.9, "upper_mark_eV": -0.6}, "V 3d": {"electrons_per_atom": 3.9, "centre_eV": -1.43, "lower_mark_eV": -3.4, "upper_mark_eV": -0.3}, "Ga 4s": {"electrons_per_atom": 1.1, "centre_eV": -6.61, "lower_mark_eV": -10.0, "upper_mark_eV": -2.8}, "Ga 4p": {"electrons_per_atom": 2.1, "centre_eV": -3.47, "lower_mark_eV": -8.3, "upper_mark_eV": -1.0}}, "states_at_the_fermi_level_per_eV_per_atom": 0.35, "mean_states_per_eV_per_atom_in_ranges_from_the_fermi_level": {"−1.5 to 0 eV": 0.46, "−0.3 to 0 eV": 0.36, "0 to 0.3 eV": 0.39, "0 to 1.5 eV": 0.52}, "shares_at_the_fermi_level_percent": {"Ga 4p": 37, "V 3d": 30, "Y 4d": 24, "Ga 4s": 5, "the rest": 3}, "states_at_the_fermi_level_per_eV_per_atom_of_its_element": {"Y 4d": 0.38, "V 3d": 0.95, "Ga 4s": 0.028, "Ga 4p": 0.19}}, "structure": {"cell": {"a": 5.86, "c": 5.641}, "sites": [["Y", "2d", "1/3", "2/3", 0.1552], ["V", "1a", 0, 0, 0], ["Ga", "6i", 0.1803, 0.8197, 0.6712]], "relaxed_in": "r²SCAN", "starting_structure": "a calculated one from the Alexandria database"}, "ground_state": {"method": "r²SCAN", "program": "our DFT code", "energy_above_hull_meV_per_atom": 99, "magnetic_order": "antiferromagnetic"}, "notes_on_the_results": {"notes": ["Within 1.5 eV of the Fermi level the density of states, per eV and atom and averaged over about 0.1 eV, is highest (0.77) at the lower end of that range. Within 1.5 eV of the Fermi level it is lowest (0.31) at −0.55 eV.", "The remaining notes are on the crystal's structure and ground state.", "A non-collinear magnetic order, of which none was calculated, is likely to be lower.", "In its magnetic order, a distortion strains the crystal by up to 0.3% and shifts atoms by up to 0.01 Å, which is averaged out in the structure that is given."]}, "run_times": {"this_property": ["Our DFT code, r²SCAN single point with density of states (18 atoms, 7×7×7 k-mesh, 13×13×13 k-mesh for the density of states, spin-polarised): 7.0 min on 16 vCPUs (AMD EPYC)."]}}